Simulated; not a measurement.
{"conductor": "TiSi (FeB type)", "space_group": "Pnma", "grain_boundary": "asymmetric 78° boundary (1 -2 4)/(-1 0 1)", "series": ["Asymmetric high-angle grain boundaries in TiSi (FeB type)"], "method_of_the_energies": "Plane-wave PAW DFT in our DFT code, at 0 K, without vibrations or spin–orbit coupling. The periodic cell has 248 atoms, and two boundaries about 16 Å apart, which an inversion makes alike. r²SCAN relaxed its atoms (to 0.015 eV/Å, on a coarser mesh, and without the program's test for saddles) and its third vector. The energies are single points on a mesh of 18 k-points in the whole zone, in a single layer along the normal, with a Gaussian smearing of 0.15 eV extrapolated to none, and with the search for lower electronic states on. Those in PBEsol and RPBE are on r²SCAN's structures, scaled evenly to each method's own bulk volume. The plane waves fade out smoothly around 450 eV in r²SCAN, 450 eV in PBEsol and 450 eV in RPBE. The boundary's energy is the excess over the perfect crystal, strained as each grain is, on the same k-points in the plane, so that much of their error cancels.", "method_of_the_resistance": "Landauer transmission at zero bias between two semi-infinite perfect crystals, from plane-wave PAW DFT in our DFT code, in r²SCAN, PBEsol and LAK (the meta-GGA of Lebeda, Aschebrock and Kümmel), all on one structure. The junction's potential comes from a slab of 366 atoms, with about 15 Å or more of each crystal, k-points that span 38 Å or more, a Gaussian smearing of 0.1 eV and no search for lower electronic states. Each crystal's potential comes from a bulk run of its own. The plane waves fade out smoothly around 360 eV in r²SCAN, 330 eV in PBEsol and 570 eV in LAK. The conductance per area, G, is averaged over the electrons' energies at 300 K, with the atoms at rest, and is summed over 50 inequivalent k-points in r²SCAN, on a fixed mesh of 12×8. With G₁ and G₂ the perfect crystals' ballistic conductances, the specific resistance is 1/G − (1/G₁ + 1/G₂)/2, a formula that takes the arriving electrons' directions to be randomised. 1 fΩ m² is 10⁻¹⁵ Ω m². The junction is one boundary of the periodic cell, cut midway to the next on each side, and not relaxed again. The program's second, refined self-consistent run was left out.", "structure_found_by": "Learned potentials only proposed the structures. 4 independent searches, and one more from their best, made 9,429 trials on the learned PET-MAD-XS, many with annealing, that varied the grains' slide and the boundary's number of atoms, and exchanged unlike atoms, at the crystal's own composition. The learned PET-MAD ranked the best, and another learned potential annealed the lowest again. r²SCAN relaxed 18 candidates, and this is the lowest that ended soundly, as the relaxation's mesh ranked them. No larger repeat was tried, and the search kept the boundary to a layer about 10 Å thick.", "tests": "These tests began from our usual meshes, which have a single layer of k-points along the normal. We tested one randomly drawn high-angle boundary in each of nine conductors, in r²SCAN. Grains about 1.7 times as thick changed the energy by at most 3%. Outside MoSi2, they changed the resistance by 4% in Cu and by under 2% in the rest. In six, 18 Å of each crystal in place of 11, and a finer sum over k-points, each changed the resistance by under 1%. MoSi2's changed by 7% with a longer slab and by 2% with a finer sum. Searches twice as long, from other seeds, changed the energy by at most 1.9% for eight boundaries in elemental metals and eight in compounds, but two of their resistances by 5 and 9%. For one boundary each in CoAl, RhAl, IrAl, NiSi and NiSi2, 22 Å of each crystal in place of 15 changed the resistance by at most 0.4%, though a crystal's potential had strayed by up to 0.5 eV. On 15 ordered grain boundaries in 11 conductors, 25 Å of each crystal in the slab changed the resistance by at most 0.5%. As a second code, SIESTA with TBtrans repeated 21 of our smaller general boundaries and faults in PBEsol, on the same structures and by the same formula. Of those, 9 had guests, and all were drawn at random. Our DFT code's whole resistance differed from SIESTA's by a median 0.9%, and by at most 19%.", "lab_check": "We found no usable measurement of the resistance of a boundary or fault in such a compound. On elemental metals' clean boundaries this method missed its lab check, as in earlier studies, since real polycrystals resisted up to several times as much. These energies haven't been compared with measurements.", "geometry": {"chosen": "At random, from the boundaries with unlike planes on the two sides that fit a small periodic cell, are turned by over 15° and lie over 10° from a symmetric one. It stands for a general boundary, but isn't a draw from a real film's.", "lower grain": {"plane": "(1 -2 4)", "along_x": "[0 -2 -1]"}, "upper grain": {"plane": "(-1 0 1)", "along_x": "[-1 -1 -1]"}, "disorientation_deg": 78, "that_smallest_equivalent_rotation's_axis_from_the_boundary's_normal_deg": 49, "largest_strain_of_either_grain_in_the_plane_percent": 0.9, "r²SCAN_lattice_constants_A": [6.506, 3.631, 4.99]}, "doubts": ["Some of these results are doubtful; see the notes after them."], "energy_J_m2": {"r²SCAN": 1.54, "PBEsol": 1.5, "RPBE": 1.37}, "resistance": {"r²SCAN": {"specific_resistance_fOhm_m2": 6.93, "conductance_per_fOhm_m2": 0.09006, "perfect_crystal's_ballistic_conductance_per_fOhm_m2": {"lower grain": 0.243, "upper grain": 0.236}, "percent_of_channels_reflected": {"lower grain": 62.9, "upper grain": 61.9}, "percent_that_must_reflect_for_want_of_a_channel_at_the_same_wavevector_of_this_cell": {"lower grain": 25.0, "upper grain": 23.0}, "change_in_the_resistance_on_every_other_k_point_percent": -1.8}, "PBEsol": {"specific_resistance_fOhm_m2": 6.45, "conductance_per_fOhm_m2": 0.09593, "perfect_crystal's_ballistic_conductance_per_fOhm_m2": {"lower grain": 0.253, "upper grain": 0.25}, "percent_of_channels_reflected": {"lower grain": 62.1, "upper grain": 61.7}, "percent_that_must_reflect_for_want_of_a_channel_at_the_same_wavevector_of_this_cell": {"lower grain": 24.0, "upper grain": 23.0}, "change_in_the_resistance_on_every_other_k_point_percent": 0.3}, "LAK": {"specific_resistance_fOhm_m2": 7.09, "conductance_per_fOhm_m2": 0.08806, "perfect_crystal's_ballistic_conductance_per_fOhm_m2": {"lower grain": 0.238, "upper grain": 0.231}, "percent_of_channels_reflected": {"lower grain": 63.0, "upper grain": 61.8}, "percent_that_must_reflect_for_want_of_a_channel_at_the_same_wavevector_of_this_cell": {"lower grain": 26.0, "upper grain": 24.0}, "change_in_the_resistance_on_every_other_k_point_percent": -0.2}}, "its_range_across_methods_as_percent_of_their_mean": 9.3, "resistivity_that_one_such_boundary_across_a_line_every_10_nm_would_add_uOhm_cm": {"r²SCAN": 69.3, "PBEsol": 64.5, "LAK": 70.9}, "resistance_over_that_of_a_wall_that_scatters_every_electron_at_random": {"r²SCAN": 1.7, "PBEsol": 1.6, "LAK": 1.7}, "copper_by_the_same_methods": {"of": "the mean of six asymmetric high-angle grain boundaries", "specific_resistance_fOhm_m2": {"r²SCAN": 0.185, "PBEsol": 0.184, "LAK": 0.19}, "this_one's_over_that": {"r²SCAN": 37, "PBEsol": 35, "LAK": 37}}, "another_form_of_this_boundary": {"about": "In r²SCAN, the highest form on which one of the searches ended, as the relaxation's mesh ranked them.", "energy_J_m2": 1.61, "specific_resistance_fOhm_m2": 6.69}, "the_boundary": {"about": "In r²SCAN, against the perfect crystal with as many atoms. An atom is disturbed if its dozen or so nearest neighbours lie, as a root mean square, over 0.24 Å from their places on either side, where one of the wrong element counts as missing.", "repeat's_area_A2": 117.6, "excess_volume_A3_per_A2": 0.22, "disturbed_atoms_per_nm2": 41.7, "thickness_of_their_layer_A": 7.0, "change_in_pairs_within_2.97_A_per_nm2": {"Si–Si": 0.9, "Si–Ti": -9.4, "Ti–Ti": 6.8}, "shortest_distances_A": {"Si–Si": {"here": 2.31, "in_the_bulk": 2.39}, "Si–Ti": {"here": 2.45, "in_the_bulk": 2.56}, "Ti–Ti": {"here": 2.71, "in_the_bulk": 3.19}}, "roomiest_hole's_distance_to_its_atoms_A": {"here": 2.19, "in_the_bulk": 2.04}}, "structure": {"repeat_in_the_plane_A": [[8.8894, 0.0, 0.0], [-3.0392, 13.2276, 0.0]], "lower_crystal": {"fills_the_heights_below_A": 0.0, "vectors_A": [[-8.8894, 0.0, 0.0], [3.0392, -13.2276, 0.0], [-0.0101, 6.4535, 1.0116]], "atoms_A": [["Ti", 1.117, 4.367, 0.671], ["Ti", -1.127, 2.086, 0.34], ["Ti", -1.819, 5.157, 1.832], ["Ti", 1.809, 1.297, -0.82], ["Si", -0.265, 3.202, 2.492], ["Si", 0.255, 3.252, -1.481], ["Si", -0.353, 6.344, -0.126], ["Si", 0.343, 0.109, 1.138]]}, "atoms_between_A": [["Si", 6.202, 6.886, 0.131], ["Ti", 1.802, 7.739, 0.192], ["Ti", 7.761, 2.09, 0.339], ["Si", 5.6, 3.531, 0.475], ["Si", 3.271, 2.938, 0.547], ["Ti", 1.119, 4.364, 0.675], ["Ti", 4.045, 11.93, 0.8], ["Si", -0.366, 12.788, 0.898], ["Si", 0.346, 0.106, 1.136], ["Ti", 4.82, 0.986, 1.198], ["Ti", -1.135, 8.541, 1.35], ["Si", 5.597, 9.981, 1.485], ["Si", 3.262, 9.387, 1.554], ["Ti", 1.096, 10.804, 1.68], ["Ti", 7.078, 5.153, 1.828], ["Si", 2.666, 6.012, 1.904], ["Si", 0.33, 6.547, 2.144], ["Ti", 4.806, 7.436, 2.22], ["Ti", 1.901, 1.772, 2.377], ["Si", -0.253, 3.2, 2.493], ["Si", 6.307, 2.627, 2.56], ["Ti", 4.109, 4.031, 2.717], ["Si", 2.639, 12.472, 2.861], ["Ti", -1.852, 11.625, 2.883], ["Si", 0.299, 13.002, 3.179], ["Ti", 7.865, 0.644, 3.211], ["Ti", 1.86, 8.197, 3.345], ["Si", -0.283, 9.664, 3.508], ["Si", 6.273, 9.078, 3.589], ["Ti", 4.124, 10.516, 3.706], ["Ti", 1.212, 4.826, 3.878], ["Si", 5.662, 5.698, 3.888], ["Si", 3.351, 6.243, 4.183], ["Ti", -1.068, 7.112, 4.217], ["Ti", 4.902, 1.457, 4.301], ["Si", 0.42, 2.272, 4.596], ["Si", 2.754, 2.808, 4.632], ["Ti", 7.195, 3.774, 4.712], ["Ti", 1.166, 11.296, 4.912], ["Si", 5.686, 12.182, 5.065], ["Si", 3.333, 12.74, 5.072], ["Ti", 1.981, 0.302, 5.35], ["Ti", 4.919, 7.909, 5.439], ["Si", 2.713, 9.256, 5.464], ["Si", 0.39, 8.702, 5.596], ["Ti", -1.702, 10.211, 5.729], ["Ti", 4.216, 4.51, 5.934], ["Si", -0.186, 5.522, 6.016], ["Si", 6.39, 5.905, 6.092], ["Ti", 2.076, 6.829, 6.345], ["Si", 5.752, 2.526, 6.439], ["Ti", 7.892, 1.084, 6.472], ["Ti", 1.188, 3.557, 6.659], ["Ti", 4.014, 10.944, 6.674], ["Ti", 4.832, 0.148, 6.97], ["Si", -0.182, 11.829, 7.234], ["Ti", -1.212, 7.646, 7.339], ["Ti", 1.371, 9.781, 7.654], ["Ti", -2.626, 12.105, 7.675], ["Si", 3.633, 8.572, 7.693], ["Si", 5.913, 9.487, 7.832], ["Si", 1.416, 1.303, 7.856], ["Si", 4.862, 6.376, 7.882], ["Si", 3.492, 2.645, 7.907], ["Si", 2.799, 5.004, 7.99], ["Ti", 7.117, 4.841, 8.324], ["Si", 0.588, 5.867, 8.356], ["Si", 3.84, 12.795, 8.441], ["Si", -0.594, 2.644, 8.457], ["Ti", 5.884, 1.868, 8.832], ["Si", 1.693, 11.772, 9.106], ["Si", 0.265, 8.258, 9.241], ["Ti", 4.137, 10.446, 9.544], ["Ti", 2.669, 7.108, 9.571], ["Ti", 1.389, 3.65, 9.654], ["Ti", -1.32, 10.745, 9.708], ["Ti", -0.109, 0.532, 9.754], ["Ti", 4.417, 4.363, 9.887], ["Ti", 5.882, 7.696, 9.892], ["Ti", 3.063, 1.0, 9.936], ["Si", 6.51, 5.404, 10.892], ["Ti", 0.006, 6.295, 10.917], ["Ti", 7.487, 2.996, 10.969], ["Ti", 1.485, 9.693, 10.979], ["Ti", 2.978, 12.973, 11.03], ["Si", 5.037, 2.138, 11.118], ["Si", 0.476, 12.048, 11.127], ["Si", -0.957, 8.715, 11.158], ["Si", 5.514, 11.79, 11.301], ["Si", 3.923, 8.557, 11.305], ["Si", 2.496, 5.229, 11.365], ["Si", 1.119, 1.888, 11.455], ["Si", 1.998, 7.422, 12.171], ["Si", 3.512, 10.753, 12.172], ["Si", 0.561, 4.099, 12.172], ["Si", 8.006, 0.788, 12.224], ["Si", 6.847, 7.178, 12.503], ["Si", 5.424, 3.974, 12.506], ["Ti", 4.47, 6.342, 12.511], ["Ti", 5.932, 9.599, 12.556], ["Si", 3.945, 0.638, 12.563], ["Si", -0.57, 10.535, 12.579], ["Ti", 3.05, 3.038, 12.596], ["Ti", -1.481, 12.911, 12.624], ["Ti", 7.498, 4.974, 13.563], ["Ti", 0.047, 8.276, 13.582], ["Ti", 1.532, 11.597, 13.585], ["Ti", 6.034, 1.698, 13.599], ["Ti", 3.151, 8.902, 13.924], ["Ti", 1.679, 5.58, 13.943], ["Ti", 4.623, 12.199, 13.973], ["Ti", 0.23, 2.28, 13.985], ["Ti", 6.15, 7.552, 14.952], ["Ti", 4.694, 4.256, 14.957], ["Si", 3.761, 6.641, 14.973], ["Ti", 3.229, 0.948, 14.991], ["Ti", -1.277, 10.866, 15.0], ["Si", 5.234, 9.945, 15.002], ["Si", 2.304, 3.335, 15.025], ["Si", 0.845, 0.033, 15.047], ["Si", 1.197, 9.763, 15.349], ["Si", -0.263, 6.445, 15.353], ["Si", 2.666, 13.081, 15.362], ["Si", 7.169, 3.155, 15.37]], "upper_crystal": {"fills_the_heights_above_A": 15.759, "vectors_A": [[-1.4626, -3.3069, 0.0], [7.4268, -3.3069, 0.0], [-2.7512, 1.2274, 3.9738]], "atoms_A": [["Ti", -4.407, 6.322, 12.572], ["Ti", -4.197, 4.252, 14.973], ["Ti", -7.205, 5.589, 13.957], ["Ti", -1.4, 4.985, 13.588], ["Si", -5.122, 6.642, 15.011], ["Si", -3.483, 3.932, 12.533], ["Si", -6.399, 5.23, 11.385], ["Si", -2.205, 5.344, 16.16]]}}, "notes_on_the_results": {"doubts": ["Fewer than two of the independent searches ended on a form that r²SCAN puts within 0.03 J/m² of this one, so a lower one may well exist."]}, "run_times": ["r²SCAN relaxation of the bulk, in our DFT code (8 atoms): 14 s on one H100.", "r²SCAN relaxation of the two strained crystals, in our DFT code (8 atoms): 601 s on 16 vCPUs (Intel Xeon 6975P-C).", "search for the boundary's low forms, on the learned potentials PET-MAD-XS and PET-MAD, 5 runs: 5,823 to 5,877 s each on 32 vCPUs (AMD EPYC, Intel Xeon).", "anneals by molecular dynamics, and relaxations with a learned potential, and not DFT, 3 runs (248 to 260 atoms): 295 to 472 s each on one shared H100.", "r²SCAN relaxation of a form of the boundary, in our DFT code, 18 runs (248 to 260 atoms): 14 to 21 s each on one H100.", "r²SCAN single points of the grains' perfect crystals, in our DFT code, 2 runs (8 atoms): 12 to 27 s each on one H100.", "r²SCAN single point of the bicrystal, in our DFT code, 2 runs (248 to 256 atoms): 66 to 118 s each on one H100.", "PBEsol relaxation of the bulk, in our DFT code (8 atoms): 16 s on one H100.", "PBEsol single point of the bicrystal, in our DFT code (248 atoms): 46 s on one H100.", "PBEsol single points of the grains' perfect crystals, in our DFT code (8 atoms): 12 s on one H100.", "RPBE relaxation of the bulk, in our DFT code (8 atoms): 15 s on one H100.", "RPBE single point of the bicrystal, in our DFT code (248 atoms): 49 s on one H100.", "RPBE single points of the grains' perfect crystals, in our DFT code (8 atoms): 12 s on one H100.", "r²SCAN transmission in our DFT code, 2 runs (366 to 370 atoms): 202 to 210 s each on one H100.", "PBEsol transmission in our DFT code (366 atoms): 207 s on one H100.", "LAK transmission in our DFT code (366 atoms): 306 s on one H100."]}